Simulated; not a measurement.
{"formula": "Na2Mn2OSe2", "space_group": "I4/mmm", "property": "refractive index and optical absorption", "method": {"name": "r²SCAN by independent particles, moved to HSE06's gap, without excitons, local fields, phonons or spin–orbit coupling", "program": "dft", "known_error": "We have no test on magnets, and in our tests on 54 other crystals with direct gaps over 1.2 eV, it missed the refractive index measured below the gap by 3% on average."}, "notes": ["In a magnet one shift for all transitions is crude, and those within an ion's own shell, which colour many such crystals, are missing.", "The onsets share the error of HSE06's gap. In our tests on eight chalcogenides of divalent manganese, HSE06 missed the measured gap by 0.3 eV on average, and was about 1 eV too narrow in the one oxide.", "Coordinates of k are in the reciprocal axes of the conventional cell.", "The remaining notes are on the crystal's structure and ground state.", "r²SCAN can choose the wrong magnetic order, or give one to a crystal that really has none."], "caution": "Some of these results are doubtful; see the notes after them.", "values": {"refractive_index_at_long_wavelengths": 2.27, "electronic_permittivity": 5.14, "refractive_index_at_589_nm": 2.4, "refractive_index_at_589_nm_by_polarisation": {"across c": 2.41, "along c": 2.37}, "birefringence_at_long_wavelengths": 0.019, "birefringence_at_589_nm": 0.04, "abbe_number": null, "onset_of_direct_absorption_at_1_per_μm_eV": 3.13, "onset_above_band_gap_eV": 0.71, "onset_of_direct_absorption_at_10_per_μm_eV": 3.19, "direct_absorption_at_589_nm_per_μm": 0, "efficiency_of_an_ideal_solar_cell_0.5_μm_thick_by_direct_absorption_percent": 2.4}, "structure": {"cell": {"a": 4.169, "c": 14.813}, "sites": [["Na", "4e", 0, 0, 0.1718], ["Mn", "4c", 0, 0.5, 0], ["O", "2a", 0, 0, 0], ["Se", "4e", 0, 0, 0.3723]], "relaxed_in": "r²SCAN", "starting_structure": "a calculated one from the Alexandria database"}, "ground_state": {"method": "r²SCAN", "program": "dft", "energy_above_hull_meV_per_atom": 9, "magnetic_order": "antiferromagnetic"}, "notes_on_the_results": {"notes": ["Every transition is moved up by 1.18 eV, which makes the least direct gap 3.13 eV, as in HSE06. The band gap in HSE06 is 2.42 eV, and without phonons nothing is absorbed between the two.", "The transition across r²SCAN's least direct gap, at a point near k = (0.51, 0.15, 0), is weak: its Kane energy 2|p|²/m is 0.42 eV, as a mean over polarisations (0.63 across c and 0.00 along c). The first transition at that point whose mean Kane energy is 1 eV or more lies 2.27 eV higher. But absorption is strong just above that gap, so the transition across the least direct gap doesn't describe the edge.", "Some polarisation reaches 1 per μm at 3.13 eV, and at 3.32 eV all of them do, a spread of 0.19 eV. By axis, it is first reached at 3.13 eV across c and 3.32 eV along c.", "Up to 10 eV, the mean ε₂, smoothed by 0.1 eV, has 5 peaks, of which the lowest in energy and the most prominent are 2.2 at 3.4 eV, 7.8 at 5.6 eV, 7.6 at 6.2 eV and 6.0 at 7.9 eV.", "The mean index rises by 0.1207 from 656 to 486 nm, for an Abbe number of 11.6, which doesn't count, since with phonons the crystal would absorb some of that light across its indirect gap.", "Sunlight (AM1.5G) offers 7.3 mA/cm² above the band gap of 2.42 eV, of which a film 500 nm thick on a mirror, with no reflection at its front, absorbs 1.3 by direct transitions. With only the radiative loss of a perfect absorber with that gap, a film's efficiency would be 2.4%. With so indirect a gap a real film also absorbs with a phonon's help, as silicon does, and could be far more efficient.", "The remaining notes are on the crystal's structure and ground state.", "Without a U, the gap in r²SCAN of a compound with moments on an open d shell can be several times too narrow."]}, "run_times": {"this_property": ["HSE06 single point with band energies (7 atoms, 75 k-points, bands at 6 k-points, spin-polarised): 19 s on 16 vCPUs (AMD EPYC).", "r²SCAN single point with independent-particle optics (7 atoms, 400 k-points, 200-point k-mesh for the optics, 79 bands, k·p interpolation between the k-points, spin-polarised): 1.7 min on 4 vCPUs (Intel Xeon).", "r²SCAN single point with independent-particle optics (7 atoms, 400 k-points, 1 k-point for the optics, 22 empty bands, spin-polarised): 63 s on 4 vCPUs (AMD EPYC).", "Together these used 16 vCPU-minutes."]}}